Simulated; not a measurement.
{"formula": "Sr2CaP4", "space_group": "Fdd2", "property": "band gap under pressure", "method": {"name": "r²SCAN+rVV10, from cells of slightly less and more volume with the shape and atoms relaxed, at 0 K", "program": "dft", "known_error": "In our tests of r²SCAN on nine mostly stiff crystals without moments, the gap's dE/d ln V was on average 1.0 eV from the measured one and its dE/dP 7 meV per GPa, though a soft crystal's error per GPa can be many times that."}, "caution": "Some of these results are doubtful; see the notes after them.", "values": {"gap_slope_with_pressure_meV_per_GPa": -39.7, "gap_slope_with_log_volume_eV": 1.95, "least_direct_gap_slope_with_log_volume_eV": 0.56, "hydrostatic_bulk_modulus_GPa": 49.1}, "structure": {"cell": {"a": 14.197, "b": 17.255, "c": 5.632}, "sites": [["Sr", "16b", 0.0023, 0.1688, 0], ["Ca", "8a", 0, 0, 0.4885], ["P", "16b", 0.0799, 0.4991, 0.4914], ["P", "16b", 0.0958, 0.1724, 0.5006]], "relaxed_in": "r²SCAN+rVV10", "starting_structure": "a calculated one, made by putting other elements into a structure from the Materials Project or the Crystallography Open Database and relaxing it with the learned potential PET-OMat"}, "ground_state": {"method": "r²SCAN+rVV10", "program": "dft", "energy_above_hull_meV_per_atom": 14, "band_gap_eV": 1.07, "magnetic_order": "none"}, "notes_on_the_results": {"notes": ["With 2% less and more volume (steps of 0.02 in ln V), and the shape and atoms relaxed, the pressure changes by +1.03 and −0.94 GPa, which is a bulk modulus of 49.1 GPa. Each 1% of volume changes a by 0.31%, b by 0.42% and c by 0.26%.", "The r²SCAN+rVV10 gap changes by −40 meV when squeezed and by +38 meV when stretched, so dE/d ln V is 1.95 eV and dE/dP is −39.7 meV per GPa.", "The least direct gap changes by −11 meV when squeezed and by +11 meV when stretched, so its dE/d ln V is 0.56 eV and its dE/dP is −11.5 meV per GPa.", "A slope of under 1 eV in the volume is within the method's error, so even its sign is unsure.", "The remaining notes are on the crystal's structure and ground state.", "At its size, the gap in r²SCAN+rVV10 is typically 20 to 40% too narrow, by our tests, and can be under half the real one."]}, "run_times": {"this_property": ["r²SCAN+rVV10 relaxation in a fixed cell, 6 runs (14 atoms, 160 k-points): from 14 s (1 step) to 27 s (4 steps) on 16 vCPUs (AMD EPYC), summing to 2.2 min.", "r²SCAN+rVV10 single point with band energies (14 atoms, 32 k-points, bands at 43 k-points): 13 s on 16 vCPUs (AMD EPYC).", "r²SCAN+rVV10 single point with band energies, 2 runs (14 atoms, 24 k-points, bands at 25 k-points): 18 to 19 s each on 4 vCPUs (AMD EPYC).", "Together these used 41 vCPU-minutes."]}}